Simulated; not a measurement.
{"material": "amorphous SiO₂/largely crystalline HfO₂ with an oxide layer of 75% Ta and 25% Ca", "family": "dipole layers between amorphous silica and largely crystalline hafnia", "design": {"dopant": "Ca", "codopant": "Ta", "share": 75}, "added_cations_1e14_per_cm2": {"Ca": 1.81, "Ta": 5.44}, "method": "Learned potentials made this structure. NEP89 quenched the two films, and PET-MAD relaxed them, and then, with every mass set to 25 u, melted the middle of the stack at 5000 K, held it at 3200 K for 4.5 ps, cooled it to 1400 K in 9 ps and then to 100 K, and relaxed it. r²SCAN at 500 eV (PAW, Γ point, dipole correction) then relaxed it for up to 12 steps, towards 0.12 eV/Å. Atoms tagged 0 stayed where the potentials put them, and those tagged 2 moved as one body. The undoped stacks' and crystalline oxides' values were calculated beforehand in the DFT code, with the same PAW files. A threshold shift is the vacuum step of a blank, which is the same stack with a layer of HfO₂, less this stack's.", "check_against_measurements": "This method missed its check: for six elements, differences between mean shifts were 0.32 V off, where 0.25 was allowed and predicting no change gives 0.44. That supports a large change's direction, and not its size. The other quantities are unchecked. No measured shift was compared for Ca.", "limits": "There is no silicon channel, gate metal or fixed charge, and the layer was put at the interface by hand. The potentials have no explicit long-range electrostatics. PET-MAD's energies favour large dipoles more than r²SCAN's do, so it probably exaggerates differences between layers. The slab's free faces can set its gap. The melt's height is fixed by an assumed volume for each oxide, which the added thickness mostly repeats.", "note": "This is one small glass. Its step scatters from glass to glass by 0.6 to 1.2 V, depending on the layer, so only the mean of many is a prediction. A state's shares are as the DFT code divides it among the atoms, and another division would give other shares.", "zero_of_the_shifts": "The blank only adds HfO₂ to HfO₂, which should shift nothing, yet its vacuum step lies 0.26 ± 0.05 V from that of the stack with no layer, for an unknown cause. So the zero of these shifts is unsure by about that much, and those from the blank were mostly more negative than the measured ones.", "threshold_shift_of_all_cells_V": {"mean": -0.268, "standard_error": 0.07, "cells": 128, "mean_from_the_stack_with_no_layer": -0.003}, "r2SCAN": {"vacuum_step_hafnia_less_silica_eV": -1.343, "slab_gap_eV": 4.26, "highest_filled_state_shares": {"Si": 0.01, "O": 0.94, "Hf": 0.04, "Ta": 0.01, "Ca": 0.0}, "lowest_empty_state_shares": {"Si": 0.01, "O": 0.34, "Hf": 0.04, "Ta": 0.61, "Ca": 0.0}, "threshold_shift_V": -0.273, "largest_force_left_eV_per_angstrom": 0.116, "dopants": {"Ca": {"effective_coordination_number": 5.72, "oxygen_bond_angstrom": 2.366, "share_of_its_oxygens_on_Si": 0.31, "share_of_its_oxygens_on_Hf": 0.62}, "Ta": {"effective_coordination_number": 4.93, "oxygen_bond_angstrom": 1.94, "share_of_its_oxygens_on_Si": 0.31, "share_of_its_oxygens_on_Hf": 0.5}}, "Si_O_Si_bridges": 43, "oxygens_on_one_Si": 10, "O_O_bonds": 0}, "structure_from_the_learned_potentials": {"cell_angstrom": [10.5, 10.5, 29.0], "elements": "Si O Si O O O O O O Si O O O O Si Si O Si O Si O O O O Si O Si Si O O Si O O Si Si Si O O O Si O Si O O O Si Si Si Si O O O O O O O O O O O Si Si O O Si O O Si O O O O Hf O O O O O O O O O O O Hf Hf Hf O Hf O O O O O Hf Hf O O Hf O Hf O O O Hf O O O O Hf Hf O O Hf O O O O Hf Hf O O Hf Hf O O Hf O O Hf O O O Hf Hf O O O Hf O Hf O Hf O O Ta Ta O O O O O O Ta O Ta O O O Ta Ca O O Ta O O O O Ca", "tags": "1110101011001010111000011000011000001001101011011110011011100010000111001111212221121112122211122121222212112221222121112112111221111221122122221111111111111111111111111", "positions_angstrom": [[4.986, 9.439, 11.25], [10.054, 1.383, 10.06], [2.374, 8.588, 11.262], [9.895, 1.526, 5.97], [7.79, 2.921, 9.603], [2.95, 8.216, 5.248], [3.837, 8.501, 11.968], [3.954, 6.67, 8.673], [8.019, 1.858, 11.877], [8.436, 1.602, 10.321], [7.539, 0.433, 5.201], [5.524, 9.154, 5.173], [1.414, 7.306, 11.473], [8.316, 4.594, 7.613], [7.084, 8.262, 13.064], [4.426, 3.384, 8.496], [2.82, 3.633, 14.58], [7.287, 4.258, 8.823], [2.064, 1.973, 10.291], [0.412, 2.685, 6.513], [1.203, 8.597, 7.159], [1.874, 0.763, 8.137], [1.94, 2.366, 6.096], [7.581, 7.05, 12.072], [8.149, 5.719, 11.355], [10.326, 4.081, 5.948], [7.068, 9.426, 5.643], [8.041, 10.284, 8.243], [0.317, 2.795, 8.142], [5.313, 8.71, 9.828], [1.585, 4.095, 15.518], [9.375, 7.399, 7.193], [2.1, 6.208, 6.742], [9.219, 7.242, 5.576], [4.06, 9.236, 5.902], [2.875, 1.327, 6.947], [7.928, 8.54, 16.438], [3.12, 4.274, 8.167], [8.546, 5.795, 5.251], [7.34, 2.99, 12.852], [8.008, 4.478, 12.443], [1.636, 7.568, 5.969], [8.295, 9.09, 13.699], [5.764, 4.244, 8.142], [7.337, 5.413, 9.98], [3.58, 1.861, 10.894], [8.265, 1.59, 6.078], [4.072, 8.272, 8.892], [0.454, 6.711, 10.293], [4.502, 2.893, 10.036], [7.795, 0.143, 9.814], [0.289, 7.352, 5.043], [3.415, 0.221, 5.904], [9.738, 5.88, 10.963], [2.7, 8.768, 9.668], [9.588, 9.929, 7.907], [8.002, 3.336, 16.852], [4.357, 0.409, 10.933], [6.25, 9.365, 12.209], [7.849, 1.303, 7.657], [10.303, 8.498, 7.957], [2.657, 5.803, 8.217], [1.408, 5.884, 9.274], [7.112, 9.356, 7.275], [8.732, 4.411, 6.07], [4.313, 8.902, 7.454], [8.168, 8.371, 5.042], [0.923, 1.686, 9.18], [3.402, 2.313, 12.403], [10.376, 8.006, 9.492], [4.19, 2.051, 7.593], [7.878, 3.098, 5.577], [4.385, 9.964, 18.443], [4.277, 6.176, 20.297], [0.911, 5.947, 20.325], [7.2, 5.791, 16.283], [0.802, 4.322, 23.957], [2.941, 3.737, 19.292], [4.304, 4.322, 23.958], [0.803, 9.571, 23.958], [9.555, 1.913, 21.948], [4.444, 1.077, 20.142], [5.174, 3.308, 15.82], [7.804, 9.57, 23.957], [7.701, 9.917, 17.969], [2.19, 7.305, 16.309], [5.864, 7.464, 19.928], [4.305, 9.571, 23.958], [2.531, 7.325, 19.761], [6.054, 9.888, 22.138], [6.052, 1.915, 21.948], [9.555, 9.888, 22.137], [9.502, 0.504, 18.265], [0.111, 3.295, 15.289], [1.026, 4.48, 18.743], [2.553, 8.42, 23.528], [4.3, 7.13, 23.895], [0.779, 8.418, 19.586], [9.555, 3.171, 23.53], [0.707, 3.178, 20.268], [4.304, 5.756, 22.428], [7.806, 4.321, 23.958], [7.806, 7.129, 23.898], [4.305, 1.881, 23.905], [9.62, 7.077, 19.786], [2.553, 4.64, 22.139], [6.044, 6.562, 18.18], [2.668, 0.671, 18.331], [9.555, 4.635, 22.135], [6.054, 3.17, 23.531], [9.555, 8.42, 23.529], [7.804, 0.823, 20.271], [0.804, 7.129, 23.902], [4.305, 0.509, 22.432], [2.548, 7.166, 21.944], [4.056, 8.68, 19.966], [0.805, 1.88, 23.904], [2.218, 6.186, 18.103], [7.532, 4.909, 18.277], [0.978, 9.96, 18.201], [2.556, 1.918, 21.95], [5.86, 3.806, 18.717], [9.586, 1.956, 19.833], [2.554, 3.172, 23.532], [0.818, 0.624, 20.186], [0.392, 8.529, 16.657], [2.486, 1.975, 19.898], [6.055, 4.638, 22.14], [6.055, 7.164, 21.946], [6.298, 2.156, 19.766], [4.201, 6.674, 16.144], [10.255, 2.908, 18.048], [7.693, 6.168, 20.216], [7.805, 0.506, 22.43], [0.803, 5.758, 22.428], [2.464, 8.526, 14.667], [6.236, 9.37, 19.27], [7.804, 1.879, 23.9], [0.805, 0.508, 22.431], [9.6, 5.574, 18.398], [7.806, 5.755, 22.428], [9.557, 7.163, 21.946], [6.054, 8.421, 23.528], [2.555, 9.892, 22.141], [1.374, 5.699, 15.422], [9.41, 8.61, 15.206], [9.843, 1.9, 16.513], [0.764, 0.776, 16.504], [1.995, 3.782, 17.029], [5.44, 9.059, 16.911], [8.264, 0.773, 16.135], [5.633, 1.112, 14.757], [6.22, 7.622, 14.302], [6.644, 2.095, 16.018], [6.206, 1.149, 17.839], [5.982, 7.325, 16.187], [5.73, 3.075, 12.941], [2.742, 8.724, 17.822], [3.018, 0.9, 14.521], [1.857, 10.068, 13.929], [8.781, 4.866, 14.966], [7.793, 2.793, 14.403], [1.72, 9.871, 12.034], [4.253, 2.423, 14.118], [8.071, 3.317, 19.693], [0.082, 10.04, 14.377], [9.595, 6.945, 14.65], [8.644, 8.545, 19.025], [4.131, 4.68, 17.595]]}, "structure_after_r2SCAN": {"cell_angstrom": [10.5, 10.5, 29.0], "elements": "Si O Si O O O O O O Si O O O O Si Si O Si O Si O O O O Si O Si Si O O Si O O Si Si Si O O O Si O Si O O O Si Si Si Si O O O O O O O O O O O Si Si O O Si O O Si O O O O Hf O O O O O O O O O O O Hf Hf Hf O Hf O O O O O Hf Hf O O Hf O Hf O O O Hf O O O O Hf Hf O O Hf O O O O Hf Hf O O Hf Hf O O Hf O O Hf O O O Hf Hf O O O Hf O Hf O Hf O O Ta Ta O O O O O O Ta O Ta O O O Ta Ca O O Ta O O O O Ca", "tags": "1110101011001010111000011000011000001001101011011110011011100010000111001111212221121112122211122121222212112221222121112112111221111221122122221111111111111111111111111", "positions_angstrom": [[5.139, 9.434, 11.163], [10.093, 1.386, 10.052], [2.52, 8.641, 11.279], [9.895, 1.526, 5.97], [7.791, 2.925, 9.593], [2.95, 8.216, 5.248], [4.01, 8.501, 11.919], [3.954, 6.67, 8.673], [8.13, 1.907, 11.859], [8.478, 1.616, 10.297], [7.539, 0.433, 5.201], [5.524, 9.154, 5.173], [1.497, 7.402, 11.483], [8.316, 4.594, 7.613], [7.304, 8.379, 12.954], [4.426, 3.384, 8.496], [3.084, 3.731, 14.419], [7.289, 4.264, 8.816], [2.122, 1.956, 10.294], [0.412, 2.685, 6.513], [1.203, 8.597, 7.159], [1.874, 0.763, 8.137], [1.94, 2.366, 6.096], [7.715, 7.153, 11.953], [8.242, 5.791, 11.277], [10.326, 4.081, 5.948], [7.068, 9.426, 5.643], [8.041, 10.284, 8.243], [0.317, 2.795, 8.142], [5.435, 8.639, 9.769], [1.894, 4.227, 15.396], [9.375, 7.399, 7.193], [2.1, 6.208, 6.742], [9.219, 7.242, 5.576], [4.06, 9.236, 5.902], [2.875, 1.327, 6.947], [8.258, 8.638, 16.305], [3.12, 4.274, 8.167], [8.546, 5.795, 5.251], [7.474, 3.082, 12.779], [8.114, 4.566, 12.37], [1.636, 7.568, 5.969], [8.561, 9.168, 13.552], [5.764, 4.244, 8.142], [7.393, 5.447, 9.939], [3.66, 1.79, 10.855], [8.265, 1.59, 6.078], [4.133, 8.258, 8.888], [0.54, 6.785, 10.311], [4.518, 2.91, 10.04], [7.818, 0.158, 9.814], [0.289, 7.352, 5.043], [3.415, 0.221, 5.904], [9.836, 5.917, 10.942], [2.795, 8.797, 9.674], [9.588, 9.929, 7.907], [8.365, 3.455, 16.741], [4.494, 0.375, 10.742], [6.41, 9.454, 12.124], [7.849, 1.303, 7.657], [10.303, 8.498, 7.957], [2.657, 5.803, 8.217], [1.447, 5.915, 9.296], [7.112, 9.356, 7.275], [8.732, 4.411, 6.07], [4.313, 8.902, 7.454], [8.168, 8.371, 5.042], [0.96, 1.699, 9.185], [3.567, 2.057, 12.42], [10.421, 8.047, 9.496], [4.19, 2.051, 7.593], [7.878, 3.098, 5.577], [4.752, 10.118, 18.338], [4.656, 6.338, 20.166], [1.291, 6.108, 20.202], [7.524, 5.897, 16.153], [1.19, 4.509, 23.835], [3.313, 3.879, 19.164], [4.691, 4.51, 23.835], [1.191, 9.758, 23.835], [9.943, 2.1, 21.826], [4.817, 1.228, 20.032], [5.434, 3.386, 15.764], [8.191, 9.757, 23.834], [8.047, 10.036, 17.835], [2.496, 7.442, 16.199], [6.239, 7.624, 19.814], [4.692, 9.758, 23.835], [2.905, 7.481, 19.635], [6.442, 10.075, 22.015], [6.44, 2.102, 21.826], [9.942, 10.075, 22.014], [9.848, 0.656, 18.137], [0.42, 3.428, 15.183], [1.382, 4.626, 18.623], [2.94, 8.608, 23.406], [4.688, 7.318, 23.773], [1.15, 8.569, 19.46], [9.942, 3.358, 23.408], [1.086, 3.334, 20.151], [4.692, 5.943, 22.305], [8.193, 4.509, 23.836], [8.194, 7.316, 23.776], [4.693, 2.068, 23.782], [9.999, 7.23, 19.66], [2.941, 4.827, 22.017], [6.432, 6.712, 18.072], [3.029, 0.81, 18.21], [9.942, 4.822, 22.013], [6.442, 3.358, 23.409], [9.942, 8.607, 23.406], [8.184, 0.992, 20.162], [1.191, 7.316, 23.779], [4.693, 0.696, 22.31], [2.936, 7.354, 21.822], [4.429, 8.837, 19.855], [1.192, 2.067, 23.781], [2.571, 6.329, 17.982], [7.901, 5.052, 18.162], [1.341, 10.101, 18.068], [2.943, 2.105, 21.827], [6.234, 3.957, 18.592], [9.96, 2.107, 19.713], [2.941, 3.36, 23.41], [1.184, 0.784, 20.056], [0.716, 8.642, 16.53], [2.86, 2.126, 19.775], [6.443, 4.826, 22.017], [6.442, 7.351, 21.823], [6.676, 2.316, 19.659], [4.527, 6.822, 16.052], [10.629, 3.036, 17.936], [8.074, 6.333, 20.098], [8.193, 0.693, 22.308], [1.191, 5.945, 22.306], [2.73, 8.692, 14.563], [6.616, 9.523, 19.174], [8.191, 2.066, 23.777], [1.193, 0.695, 22.309], [9.974, 5.718, 18.281], [8.194, 5.942, 22.306], [9.945, 7.351, 21.824], [6.441, 8.608, 23.405], [2.942, 10.079, 22.018], [1.712, 5.836, 15.292], [9.709, 8.706, 15.056], [10.17, 2.014, 16.42], [1.108, 0.895, 16.357], [2.336, 3.928, 16.901], [5.818, 9.191, 16.83], [8.583, 0.901, 16.026], [5.943, 1.205, 14.71], [6.488, 7.749, 14.217], [6.948, 2.236, 15.938], [6.554, 1.289, 17.76], [6.31, 7.446, 16.098], [5.864, 3.152, 12.849], [3.096, 8.864, 17.705], [3.325, 0.994, 14.688], [2.129, 10.261, 13.912], [9.077, 4.971, 14.816], [7.987, 2.943, 14.313], [1.966, 9.977, 12.024], [4.49, 2.448, 14.09], [8.447, 3.475, 19.563], [0.334, 10.17, 14.276], [9.92, 7.044, 14.499], [9.03, 8.681, 18.856], [4.481, 4.826, 17.489]]}, "run_times": ["melt and quench of 2 cells with the learned potential PET-MAD, 64 runs (169 atoms): 2,121 to 4,996 s each on 4 vCPUs (AMD EPYC, Intel Xeon).", "r²SCAN relaxation, 128 runs (169 atoms): 104 to 1,045 s each on 16 vCPUs (AMD EPYC, Intel Xeon).", "HSE06 single point, 4 runs (169 atoms): 406 to 755 s each on 16 vCPUs (AMD EPYC)."]}